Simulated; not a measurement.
{"what": "The passage of one Na atom through monolayer 1H-MoS₂ with no defect, at 4% biaxial tension.", "series": ["Metals through monolayer 1H-MoS₂ with no defect, at 4% biaxial tension (the metal changes)", "Na through monolayer 1H-MoS₂ with no defect, under biaxial tension (the strain changes)"], "method": "Plane-wave PAW DFT in our DFT code, with a smooth cutoff about 450 eV, Gaussian smearing of 0.01 eV, a dipole correction and a search for lower electronic states at each minimum and top. Structures, and every value that names no other method, are from r²SCAN+rVV10 on Γ alone, at its own lattice constant. The values of HSE06+rVV10, rev-vdW-DF2, RPBE are single points at those structures, and not their own minima or saddles. HSE06's rVV10 has our DFT code's own fitted damping. RPBE has no dispersion. Each value under energies includes the change that r²SCAN+rVV10 gave on a Γ-centred 3×3 k-mesh. The periodic cell is neutral, with one guest, and the sheet free-standing, with no substrate, metal film or field. Energies are static, with no zero-point or thermal terms, and with collinear spin and no spin–orbit coupling.", "search": "The learned potential PET-MAD-S 1.6 proposed the structures: it dropped the atom on up to ten spots of each face (or of one, where they're alike) and put it at 16 random places in the sheet, all within 2.5 Å of the cell's middle, and relaxed 10 ways through, of which 3 had their minima relaxed in DFT. The minima and tops given here were then relaxed in r²SCAN+rVV10, with every atom free and the cell fixed, the tops by a climbing elastic band. The atom was also dropped on any of the usual sites that those lacked in r²SCAN+rVV10 itself. The path is the lowest over all those hops, which may be joined through copies by symmetry. Hops that looked far lower than the highest weren't climbed. No path was tried on which the atom stays behind in place of one of the sheet's, so a lower route may exist. The landings and the path were chosen on the coarser k-mesh. In choosing the deepest minimum, one more within 0.15 eV of the lowest was also compared on the finer one.", "lab_check": "The barriers are unchecked, as we found no measured one for a metal's passage through a known opening. Against related measurements, mostly on supported sheets or bulk crystals, r²SCAN+rVV10 missed two of our marks. Taking a top under the free atom's energy plus 0.3 eV as passable, it gave 4 of 5 reported outcomes (3 of them inferred with DFT's help), but not the only one that was blocked, Au at bilayer silica. For K on graphene it gave a binding 46% (0.46 eV) stronger, and a height just over 7% lower, than those on graphite, against marks of 25% and 7%. It met our marks on 6 bond lengths in graphene's holes (1.2% off on average; 4 are EXAFS fits of N-doped carbon powders) and on adatoms' sites and magnetism (5 of 6 right, but not Co's site).", "known_errors": "The search can miss a lower path or minimum. A second one, with other random starts and twice the effort, moved 5 of 58 random cases' barriers by over 0.1 eV: one down by 0.4 eV (53%), and four up by 8 to 14%. Another learned potential led DFT to a barrier over 0.1 eV lower in 2 of 27 (by 4 to 5%), and to such a deeper minimum in 1 of 28 (by 7% of its binding). Cells about twice as large moved 10 barriers by 0.05 eV on average (1.5% of their mean, but 45% of the smallest), and their binding energies by up to 7%, though the cases that depend most on the k-mesh weren't among them. In 4 cases VASP, on the same structures, differed by up to 0.02 eV in the barrier (at most 8%) and up to 0.13 eV in the binding energy (29% of that one).", "definitions": "A minimum counts if the guest has pulled none of the sheet's atoms from its place, or else only where no other was found. A landing is the lowest such one that an atom dropped from that side relaxed into, which can lie within the sheet, or at which the proposed paths stopped at over 2.1 Å from the middle on that side, if the way from there has the same top. A barrier is the path's top over that landing, so it leaves out the energy to get away again afterwards. The binding energy is the free atom's and the empty sheet's, less that of the deepest minimum that counts, which needn't lie on the path. A height is over the sheet's middle plane, as that lies about the atom. The solid metal is bcc Na.", "empty_sheet": {"cell": "Mo27S54", "unstrained_lattice_constant_A": 3.172, "faces_are_alike": true, "widest_straight_channel_radius_to_the_nuclei_A": 1.9, "cell_moment_muB": {"r²SCAN+rVV10": 0.0, "HSE06+rVV10": 0.0, "rev-vdW-DF2": 0.0, "RPBE": 0.0}, "highest_filled_and_lowest_empty_level_from_the_upper_vacuum_eV": {"r²SCAN+rVV10": [-5.91, -5.02], "HSE06+rVV10": [-6.21, -4.96]}}, "free_atom_moment_muB": {"r²SCAN+rVV10": 1.0, "HSE06+rVV10": 1.0, "rev-vdW-DF2": 1.0, "RPBE": 1.0}, "energies": {"barrier_from_above_eV": {"r²SCAN+rVV10": 5.62, "HSE06+rVV10": 5.15, "rev-vdW-DF2": 5.58, "RPBE": 5.74}, "binding_energy_eV": {"r²SCAN+rVV10": 2.13, "HSE06+rVV10": 2.18, "rev-vdW-DF2": 1.79, "RPBE": 1.48}, "top_over_the_free_atom_eV": {"r²SCAN+rVV10": 3.48, "HSE06+rVV10": 2.97, "rev-vdW-DF2": 3.79, "RPBE": 4.26}, "deepest_minimum_over_the_solid_metal_eV": {"r²SCAN+rVV10": -1.0}, "top_over_the_solid_metal_eV": {"r²SCAN+rVV10": 4.62}}, "agreement": {"barrier_from_above": "The 4 functionals span 0.59 eV (10% of r²SCAN+rVV10's value), and agree on the sign.", "binding_energy": "The 4 functionals span 0.70 eV (33% of r²SCAN+rVV10's value), and agree on the sign.", "top_over_the_free_atom": "The 4 functionals span 1.29 eV (37% of r²SCAN+rVV10's value), and agree on the sign."}, "rates": {"about": "log₁₀ of the passages a second of an atom at the upper landing, by Arrhenius's law with an assumed, and not calculated, attempt frequency of 10¹³ per second. It leaves out getting away on the far side, and the atom's leaving by easier ways.", "at_100_C": {"r²SCAN+rVV10": -62.9, "HSE06+rVV10": -56.6, "rev-vdW-DF2": -62.4, "RPBE": -64.5, "spread_in_decades": 8.0}, "at_400_C": {"r²SCAN+rVV10": -29.1, "HSE06+rVV10": -25.6, "rev-vdW-DF2": -28.8, "RPBE": -30.0, "spread_in_decades": 4.4}}, "landing_from_above": {"height_A": 3.51, "nearest_neighbours_A": {"S": [2.77, 2.77, 2.78], "Mo": [3.51]}, "guest_hirshfeld_moment_muB": 0.0, "guest_bader_charge_e": 0.91, "largest_move_of_a_sheet_atom_A": 0.02, "cell_moment_muB": {"r²SCAN+rVV10": 1.0, "HSE06+rVV10": 1.0, "rev-vdW-DF2": 1.0, "RPBE": 1.0}, "about_the_moments": "On the finer k-mesh r²SCAN+rVV10 gives the cell 0.56 μB, so these moments, and the splitting of any levels, come partly from the coarser one.", "highest_filled_and_lowest_empty_level_from_the_upper_vacuum_eV": {"r²SCAN+rVV10": [-4.37, -4.27], "HSE06+rVV10": [-4.55, -4.23]}}, "top_of_the_path": {"height_A": 0.0, "nearest_neighbours_A": {"Mo": [2.41, 2.99, 2.99], "S": [2.44, 2.44]}, "guest_hirshfeld_moment_muB": 0.01, "guest_bader_charge_e": 0.8, "sheet_bonds_opened": ["Mo–S from 2.44 to 4.53 Å", "Mo–S from 2.44 to 4.53 Å"], "sheet_bonds_made": ["Mo–S from 4.10 to 2.49 Å", "Mo–S from 4.10 to 2.49 Å"], "largest_move_of_a_sheet_atom_A": 1.74, "cell_moment_muB": {"r²SCAN+rVV10": 1.0, "HSE06+rVV10": 1.0, "rev-vdW-DF2": 1.0, "RPBE": 1.0}, "highest_filled_and_lowest_empty_level_from_the_upper_vacuum_eV": {"r²SCAN+rVV10": [-5.79, -5.44], "HSE06+rVV10": [-6.14, -5.32]}, "energy_of_bending_the_sheet_alone_eV": 5.18}, "path": {"about": "From above to below, in r²SCAN+rVV10, without the finer mesh. Energies count from the landing from above, and the images' include the smearing's entropy.", "steps": [{"minimum_eV": 0.0, "height_A": 3.51, "nearest_neighbours_A": {"S": [2.77, 2.77, 2.78], "Mo": [3.51]}}, {"hop": "climbed", "top_eV": 5.7, "images_height_A": [3.51, 3.12, 2.55, 1.21, 0.0, -1.19, -2.52, -3.12, -3.51], "images_eV": [0.0, 2.46, 4.06, 5.28, 5.7, 5.29, 4.09, 2.48, 0.0], "images_cell_moment_muB": [1.0, 1.0, 1.0, 1.0, 1.0, 1.0, 1.0, 1.0, 1.0]}, {"minimum_eV": 0.0, "height_A": -3.51, "nearest_neighbours_A": {"S": [2.77, 2.77, 2.78], "Mo": [3.51]}}], "higher_paths_tops_eV": [6.79]}, "structures": {"about": "Cartesian positions in Å, from r²SCAN+rVV10, of the guest and of 24 of the sheet's atoms about its way.", "cell": [[14.847, 8.572, 0.0], [-14.847, 8.572, 0.0], [0.0, 0.0, 17.0]], "empty": ["Mo 3.30 1.90 0.00", "S -3.30 3.81 1.52", "S -3.30 3.81 -1.52", "Mo 0.00 1.90 0.00", "S 1.65 0.95 1.52", "S 1.65 0.95 -1.52", "Mo -1.65 4.76 0.00", "S 0.00 3.81 1.52", "S 0.00 3.81 -1.52", "Mo 1.65 4.76 0.00", "Mo 0.00 -3.81 0.00", "Mo -1.65 -0.95 0.00", "S 0.00 -1.90 1.52", "S 0.00 -1.90 -1.52", "Mo 1.65 -0.95 0.00", "S 3.30 -1.91 1.52", "S 3.30 -1.91 -1.52", "S -3.30 -1.90 1.52", "S -3.30 -1.90 -1.52", "S -4.95 0.95 1.52", "S -4.95 0.95 -1.52", "Mo -3.30 1.91 0.00", "S -1.65 0.95 1.52", "S -1.65 0.95 -1.52"], "landing_from_above": ["Na 0.00 1.90 3.51", "Mo 3.32 1.91 0.00", "S -3.31 3.82 1.52", "S -3.31 3.82 -1.51", "Mo 0.00 1.91 0.00", "S 1.67 0.94 1.51", "S 1.66 0.95 -1.50", "Mo -1.67 4.77 0.00", "S 0.00 3.83 1.51", "S 0.00 3.82 -1.51", "Mo 1.66 4.77 0.00", "Mo 0.00 -3.82 0.00", "Mo -1.65 -0.97 0.00", "S 0.00 -1.92 1.52", "S 0.00 -1.92 -1.51", "Mo 1.65 -0.97 0.00", "S 3.30 -1.92 1.51", "S 3.30 -1.91 -1.51", "S -3.30 -1.91 1.51", "S -3.30 -1.91 -1.52", "S -4.96 0.95 1.51", "S -4.95 0.96 -1.52", "Mo -3.31 1.91 0.00", "S -1.67 0.94 1.51", "S -1.66 0.95 -1.50"], "top_of_the_path": ["Na -0.58 1.57 0.00", "Mo 3.73 1.66 0.00", "S -3.27 3.73 1.49", "S -3.27 3.73 -1.49", "Mo 1.51 2.78 0.00", "S 1.92 0.93 1.52", "S 1.92 0.93 -1.52", "Mo -1.65 4.86 0.00", "S 0.12 4.06 1.52", "S 0.12 4.06 -1.52", "Mo 1.65 5.26 0.00", "Mo -0.03 -3.76 0.00", "Mo -1.92 -1.10 0.00", "S -0.05 -1.84 1.49", "S -0.05 -1.84 -1.49", "Mo 1.74 -1.00 0.00", "S 3.37 -1.94 1.52", "S 3.37 -1.94 -1.52", "S -3.50 -2.06 1.53", "S -3.50 -2.06 -1.53", "S -5.18 0.85 1.53", "S -5.18 0.85 -1.53", "Mo -3.56 1.75 0.00", "S -2.16 0.66 1.62", "S -2.16 0.66 -1.62"]}, "run_times": ["relaxation with r²SCAN+rVV10 in our DFT code (3 atoms): 6 s on 8 vCPUs (AMD EPYC).", "starting structures, relaxed by the learned potential PET-MAD-S 1.6 (81 atoms): 59 s on 4 vCPUs (AMD EPYC).", "r²SCAN+rVV10 relaxations in our DFT code, with searches for lower electronic states, 6 runs (81 to 82 atoms): 113 to 1,538 s each on 16 vCPUs (AMD EPYC, Intel Xeon).", "a search for resting places and paths, by the learned potential PET-MAD-S 1.6 (82 atoms): 1,049 s on 8 vCPUs (AMD EPYC).", "r²SCAN+rVV10 climbing elastic band in our DFT code, with a search for lower electronic states at its top, 3 runs (82 atoms): 1,157 to 1,599 s each on 16 vCPUs (AMD EPYC).", "single points in our DFT code, with searches for lower electronic states, by r²SCAN+rVV10, rev-vdW-DF2, RPBE, 5 runs (1 to 82 atoms): 30 to 2,878 s each on 16 vCPUs (AMD EPYC, AMD EPYC 9755, Intel Xeon).", "HSE06+rVV10 single point in our DFT code, started from r²SCAN+rVV10's, with searches for lower electronic states, 2 runs (82 atoms): 53 to 66 s each on one H100.", "single points in our DFT code, with searches for lower electronic states, by r²SCAN+rVV10 (81 atoms): 149 s on 16 vCPUs (AMD EPYC).", "HSE06+rVV10 single point in our DFT code, started from r²SCAN+rVV10's, with searches for lower electronic states, 2 runs (1 to 81 atoms): 17 to 32 s each on one H200.", "r²SCAN+rVV10 relaxation of the solid metal in our DFT code (1 atoms): 9 s on 8 vCPUs (AMD EPYC)."]}